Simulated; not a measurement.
{"formula": "Cs2Tl2IrO4", "space_group": "C2/m", "property": "magnetic ordering temperature, exchange couplings and magnons", "method": {"name": "r²SCAN linear response, with a classical Monte Carlo", "program": "The DFT code and UppASD 6.0.2", "known_error": "On insulators it came within a fifth of the measured ordering temperature for 10 of 16 in our first test, but within a quarter for only 3 of 11 in a second, where it gave 0.5 to 5 times the measured one."}, "notes": ["The spins are turned slightly, with all the electrons free to relax, and the energy is mapped on E = −Σ J e·e over pairs of unit vectors, so a positive J favours parallel spins.", "The magnons are from linear spin-wave theory without anisotropy.", "The response is on a k-mesh of 72 points, with 192 empty bands and a smearing of 0.05 eV.", "Moments on 4d and 5d elements, here Ir, often shrink when they're turned far, which this model leaves out. Of the insulators on which we first tested this response against measurement, only one had such spins.", "The Curie–Weiss temperature is much rougher than an ordering temperature, and can have the wrong sign where couplings compete.", "A coupling's neighbours are the number of such pairs that an atom of its first site has, on average.", "With the same couplings, quantum spins S would have mean-field and Curie–Weiss temperatures (S + 1)/S times as large as these classical ones.", "The values leave out spin–orbit coupling.", "The remaining notes are on the crystal's structure and ground state.", "Without a U, the gap in r²SCAN+rVV10 of a compound with moments on an open d shell can be several times too narrow.", "With spin–orbit coupling a gap in r²SCAN+rVV10 is usually too narrow, so it needn't be nearer the real one than the gap without.", "The magnetic orders were compared without spin–orbit coupling, which is strong on Ir, and can change which is lowest.", "r²SCAN+rVV10 can choose the wrong magnetic order, or give one to a crystal that really has none."], "caution": "Some of these results are doubtful; see the notes after them.", "structure": {"cell": {"a": 10.739, "b": 6.369, "c": 6.698, "beta": 118.22}, "sites": [["Cs", "4i", 0.3853, 0, 0.161], ["Tl", "4i", 0.1723, 0, 0.5523], ["Ir", "2a", 0, 0, 0], ["O", "8j", 0.1151, 0.2088, 0.2119]], "relaxed_in": "r²SCAN+rVV10", "starting_structure": "a calculated one, made by putting other elements into a structure from the Materials Project or the Crystallography Open Database and relaxing it with the learned potential PET-OMat"}, "values": {"neel_temperature_K": 67, "mean_field_temperature_K": 95, "curie_weiss_temperature_K": -77, "model_keeps_the_order": true, "magnon_bandwidth_meV": 20, "fastest_magnon_speed_km_per_s": 15, "slowest_magnon_speed_km_per_s": 5.6, "mean_spins_with_what_they_induce_μB": {"Ir": 2.91}, "chief_couplings": [{"pair": "Ir–Ir", "distance_Å": 6.24, "neighbours": 4, "spins": "opposed", "J_meV": -0.46}, {"pair": "Ir–Ir", "distance_Å": 6.37, "neighbours": 2, "spins": "parallel", "J_meV": -0.44}, {"pair": "Ir–Ir", "distance_Å": 6.7, "neighbours": 2, "spins": "parallel", "J_meV": 1.82}, {"pair": "Ir–Ir", "distance_Å": 7.06, "neighbours": 4, "spins": "opposed", "J_meV": -5.1}, {"pair": "Ir–Ir", "distance_Å": 9.24, "neighbours": 4, "spins": "parallel", "J_meV": -0.13}]}, "ground_state": {"method": "r²SCAN+rVV10", "program": "dft", "energy_above_hull_meV_per_atom": 51, "magnetic_order": "antiferromagnetic"}, "notes_on_the_results": {"notes": ["In this calculation it is an insulator. The moment on O (0.25 μB) counts as induced, and not as a spin.", "All of one atom's couplings add up to: Ir +24.7 meV. In such a sum each counts as positive where it favours this order. The model fades them out between 7 and 14 Å, and each sum is of the faded ones, though the chief couplings are given whole. In the model, parallel spins lie 22 meV per spin above this order, with the structure held.", "In the model this order is stable against every small turn, so no spiral, canting or other order lies lower.", "In our tests this response put near neighbours' couplings up to about 4 meV too far in favour of the order that it started from. With couplings as weak as these, that can decide whether the order is stable, and raise its temperature and its magnons' energies and speeds."]}, "run_times": {"this_property": ["r²SCAN single point (18 atoms, 36 k-points, spin-polarised, light settings): 8 s on 16 vCPUs (Intel Xeon).", "r²SCAN single point with exchange couplings (18 atoms, 72 k-points, spin-polarised): 4.8 min on 16 vCPUs (Intel Xeon).", "UppASD, classical Heisenberg Monte Carlo temperature scan with the model's ground state and spin waves (2 spins and 50 couplings per cell, supercells of some thousands of spins): 18 s on 16 vCPUs (AMD EPYC).", "Together these used 83 vCPU-minutes."]}}